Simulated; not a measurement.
{"formula": "Ba2Ag3SnBi4", "space_group": "P-4m2", "property": "orbital make-up of the electronic states", "method": {"name": "r²SCAN+rVV10, with Löwdin's projections of the states", "program": "our DFT code", "known_error": "In our tests on 61 crystals, our DFT code and VASP agreed within 0.05 eV on a centre and 1 point on a share nine times in ten, but another choice of orbitals often changes a share by 10 to 60% of itself, and typically moves a centre by 0.1 eV, or by 0.3 for an early metal's d and 0.7 for a metal's p."}, "notes": ["Our DFT code projects the states on free atoms' orbitals, made orthogonal by Löwdin's method, and our own script averages over energy, so counts and shares are approximate.", "A shell's centre is the mean energy of the middle 80% of its filled states, over all its element's atoms, and its marks are the means around their 10% and 90% points. Its count includes its share of the bonds, so a formally empty shell has one too.", "Energies are from the Fermi level, and states are counted down to −12 eV, or −17 for Ba 5p, Sn 5s, Sn 5p, Bi 6s and Bi 6p. A shell may have gaps between its marks, so its centre is a mean and needn't be a level. Weight in a distant band can pull a mark far out, and the centre too.", "Densities of states are of both spins, and are converged to about 5%, except beside narrow peaks and in dips. Those at the Fermi level are averaged over about 0.1 eV, so beside a steep edge they take in its tail.", "The rest of the states lies in shells that aren't named, such as most elements' outer s, or in no orbital, as between the atoms. Most metals' empty p shells aren't projected on, so their neighbours' counts and shares take in part of that weight.", "The empty d shell of Ba is projected on for the shares, and not for the counts.", "The d shell of Ba is wide enough to take in part of the neighbours' states, so its weight at the Fermi level can be too high.", "These states are calculated without spin–orbit coupling, which would split Ba 5p, Bi 6p and Sn 5p."], "structure": {"cell": {"a": 5.206, "c": 11.247}, "sites": [["Ba", "2g", 0, 0.5, 0.2553], ["Ag", "1a", 0, 0, 0], ["Ag", "2g", 0, 0.5, 0.6179], ["Sn", "1b", 0.5, 0.5, 0], ["Bi", "1c", 0.5, 0.5, 0.5], ["Bi", "1d", 0, 0, 0.5], ["Bi", "2g", 0, 0.5, 0.8683]], "relaxed_in": "r²SCAN+rVV10", "starting_structure": "a calculated one from the Alexandria database"}, "values": {"filled_shells": {"Ba 5p": {"electrons_per_atom": 6.0, "centre_eV": -14.42, "lower_mark_eV": -14.5, "upper_mark_eV": -14.3}, "Ag 4d": {"electrons_per_atom": 9.9, "centre_eV": -4.97, "lower_mark_eV": -5.4, "upper_mark_eV": -4.1}, "Sn 5s": {"electrons_per_atom": 1.7, "centre_eV": -7.12, "lower_mark_eV": -10.9, "upper_mark_eV": -1.8}, "Sn 5p": {"electrons_per_atom": 2.7, "centre_eV": null, "lower_mark_eV": null, "upper_mark_eV": -0.8}, "Bi 6s": {"electrons_per_atom": 1.8, "centre_eV": -11.13, "lower_mark_eV": -11.9, "upper_mark_eV": -6.2}, "Bi 6p": {"electrons_per_atom": 3.9, "centre_eV": -2.68, "lower_mark_eV": -5.8, "upper_mark_eV": -0.7}}, "states_at_the_fermi_level_per_eV_per_atom": 0.22, "mean_states_per_eV_per_atom_in_ranges_from_the_fermi_level": {"−1.5 to 0 eV": 0.44, "−0.3 to 0 eV": 0.3, "0 to 0.3 eV": 0.21, "0 to 1.5 eV": 0.42}, "shares_at_the_fermi_level_percent": {"Bi 6p": 52, "Ba 5d": 14, "Sn 5p": 11, "Ag 4d": 5, "Bi 6s": 5, "Sn 5s": 5, "the rest": 8}, "states_at_the_fermi_level_per_eV_per_atom_of_its_element": {"Ba 5d": 0.15, "Ag 4d": 0.04, "Sn 5s": 0.11, "Sn 5p": 0.25, "Bi 6s": 0.027, "Bi 6p": 0.29}}, "ground_state": {"method": "r²SCAN+rVV10", "program": "our DFT code", "energy_above_hull_meV_per_atom": 64, "magnetic_order": "none"}, "notes_on_the_results": {"notes": ["Part of Sn 5p lies far down, among the s bands, which pull its lower mark down to −9.8 eV, and can pull its centre too, which comes out at −3.42 eV, so neither is given as a value.", "Within 1.5 eV of the Fermi level the density of states, per eV and atom and averaged over about 0.1 eV, is highest (0.87) at +1.25 eV. Within 1.5 eV of the Fermi level it is lowest (0.20) at +0.05 eV."]}, "run_times": {"this_property": ["Our DFT code, r²SCAN+rVV10 single point with density of states, 2 runs (10 atoms, 196 k-points, 1,014-point k-mesh for the density of states): 45 to 52 s each on 16 vCPUs (AMD EPYC).", "Of these, the runs added for the analysis of the shells (methods run: r²SCAN+rVV10) used 12 vCPU-minutes.", "Of these, the runs added for the analysis of the Fermi level (methods run: r²SCAN+rVV10) used 14 vCPU-minutes.", "A calculation may also rest on runs that weren't added for it."]}}